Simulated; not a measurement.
{"formula": "Ba4AsSBr2", "space_group": "P2/m", "property": "optical response and colour of a metal", "method": {"name": "r²SCAN+rVV10", "program": "dft", "known_error": "In our tests on 21 metals, its reflectance near 633 nm missed the measured one by 4 percentage points in the median, but by 19 to 28 in copper, TiN and AuAl₂, and in an earlier test by 38 in VN."}, "notes": ["The spectrum is that of independent particles, without local fields or spin–orbit coupling. The free electrons' damping isn't calculated, but taken as 0.1 eV. The transitions between bands are smeared by 0.1 eV, and their lifetimes, which would smooth peaks and dips, are left out.", "A reflectance is a flat surface's at normal incidence, and the colour is that of its mirror reflection in daylight. They and ε are means over polarisations. The film is free-standing and has that mean ε, and the sunlight is AM1.5G. The sphere is far smaller than the wavelength, and a value for a range is a mean over photon energy.", "The lowest plasmon is taken as the first energy at which ε₁ rises through zero with an ε₂ under 2, or under 5 if that zero is sharp. The strongest peak of energy loss can lie far higher."], "values": {"unscreened_plasma_energy_of_free_electrons_eV": 2.85, "polarisation_of_plasmon_and_onset": "none, as they are those of the mean ε", "lowest_plasmon_eV": 1.26, "interband_onset_eV": null, "width_of_clear_window_above_plasmon_eV": 0.85, "reflectance_percent": {"450 nm": 15, "550 nm": 16, "633 nm": 12, "650 nm": 11}, "permittivity_at_633_nm": {"ε1": 4.1, "ε2": 0.58}, "interband_ε2": {"0.5 eV": 0.35, "0.75 eV": 0.12, "1 eV": 0.16, "1.25 eV": 0.22, "1.5 eV": 0.21, "2 eV": 0.58, "3 eV": 2.0, "5 eV": 3.7}, "colour_CIELAB": {"L*": 46, "a*": -6, "b*": -1, "C*": 6}, "sunlight_absorbed_by_an_opaque_piece_percent": 73, "daylight_through_a_10_nm_film_percent": 82, "width_of_hyperbolic_range_eV": 0.0, "absorption_of_a_small_sphere_in_water_um2_per_um3": {"400 to 700 nm": 6.8, "700 to 1350 nm": 18}, "mean_interband_ε2_from_800_to_2500_nm": 0.19}, "structure": {"cell": {"a": 8, "b": 4.651, "c": 8.117, "beta": 109.39}, "sites": [["Ba", "2m", 0.2598, 0, 0.7771], ["Ba", "2n", 0.2432, 0.5, 0.2255], ["As", "1a", 0, 0, 0], ["S", "1e", 0.5, 0.5, 0], ["Br", "1f", 0, 0.5, 0.5], ["Br", "1g", 0.5, 0, 0.5]], "relaxed_in": "r²SCAN+rVV10", "starting_structure": "a calculated one from the Alexandria database"}, "ground_state": {"method": "r²SCAN+rVV10", "program": "dft", "energy_above_hull_meV_per_atom": 0, "magnetic_order": "none"}, "notes_on_the_results": {"notes": ["With the transitions between bands, the lowest plasmon lies at 1.26 eV, where the mean ε₁ rises through zero and ε₂, with the free electrons' part, is 0.62.", "Up to 8 eV, the mean ε₂ of the transitions between bands has a local peak of 5.4 at 6.4 eV. It is already over 1 at 0.3 eV, the lowest energy that is looked at, so no onset is given. But it falls under 1 higher up. Counting only energies below 5 eV, it stays there longest from 0.39 eV, and that stretch ends at 2.11 eV. It stays under 1 from the plasmon up to 2.11 eV, which is a clear window of 0.85 eV.", "Between 0.5 and 5 eV, a small sphere of it in water absorbs with its most prominent peak at 0.98 eV, where its cross-section for each volume is 101 μm² per μm³ and ε is −3.5 + 1.0i for the polarisation that absorbs most. The sphere's plasmon needs ε₁ near −3.5 and a small ε₂.", "From 7.56 eV to 8 eV, the highest that is looked at, ε₁ is negative for one polarisation and positive for another. But to count as hyperbolic it has to be larger in size than ε₂ in both, and no such range is 0.05 eV wide. Within that stretch it comes nearest at 7.88 eV, where ε is −0.13 + 3.4i along a and 1.2 + 4.3i perpendicular to the ab plane."]}, "run_times": {"this_property": ["r²SCAN+rVV10 single point with independent-particle optics (8 atoms, 240 k-points, 120-point k-mesh for the optics, 135 bands, k·p interpolation between the k-points): 64 s on 16 vCPUs (Intel Xeon)."]}}